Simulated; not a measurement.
{"formula": "Ba6IrPtAg2", "space_group": "R3", "property": "relaxed structure and formation energy", "method": {"name": "r²SCAN", "program": "our DFT code", "known_error": "On alloys and other crystals with few anions or none in our tests, it missed measured formation enthalpies by 0.05 eV per atom and volumes by 1.5% on average. Its competing phases and elements may have used any of our builds. Put on one zero, their energies agreed within 0.13 meV per atom in nine of ten, but about one magnetic run in fifty ended in another state."}, "notes": ["A learned potential took the relaxation's first steps, and DFT finished it. No distortion of lower symmetry was looked for, except any that an order of spins or orbitals brings, so the crystal may be unstable against one.", "The values with spin–orbit coupling rest on a further run, with no atom moved. All the others leave it out. In our tests on six compounds, our DFT code and VASP differed by 0.01 eV per atom on average in the coupling's effect on the formation energy.", "The hull is built from a list of measured and predicted phases of these elements, in the same method. Most of those were relaxed by a learned potential and then loosely by DFT, which in a few left the potential's cell as it was.", "In our tests the cohesive energies of 22 transition metals missed by 0.4 eV per atom on average, and a compound carries its elements' errors in proportion.", "The states at the Fermi level are averaged over about 0.1 eV.", "A label such as Ba1 counts that element's sites, in the structure's order.", "The formation energy is relative to bcc Ba, fcc Ir, fcc Pt and fcc Ag.", "Our list of phases has no other structure of this formula, so none was compared."], "structure": {"cell": {"a": 8.18, "c": 21.671}, "sites": [["Ba", "9b", 0.0002, 0.3887, 0], ["Ba", "9b", 0.0125, 0.6174, 0.4972], ["Ir", "3a", 0, 0, 0.744], ["Pt", "3a", 0, 0, 0.2446], ["Ag", "3a", 0, 0, 0.445], ["Ag", "3a", 0, 0, 0.946]], "relaxed_in": "r²SCAN", "before_relaxation": {"source": "a calculated one from the Alexandria database", "space_group": "R3", "cell": {"a": 8.27, "c": 21.899}, "sites": [["Ba", "9b", 0.0002, 0.3851, 0], ["Ba", "9b", 0.0109, 0.6202, 0.4975], ["Ir", "3a", 0, 0, 0.7453], ["Pt", "3a", 0, 0, 0.2454], ["Ag", "3a", 0, 0, 0.4418], ["Ag", "3a", 0, 0, 0.9428]]}}, "values": {"formation_energy_eV_per_atom": -0.323, "energy_above_hull_meV_per_atom": 80, "cohesive_energy_eV_per_atom": 3.4, "band_gap_eV": 0.0, "states_at_fermi_level_per_eV_per_atom": 0.76, "unenhanced_sommerfeld_coefficient_mJ_per_K2_per_mol_of_atoms": 1.78, "density_g_per_cm3": 5.66, "volume_Å3_per_atom": 41.86, "magnetic_order": "none", "formation_energy_with_spin_orbit_eV_per_atom": -0.293, "band_gap_with_spin_orbit_eV": 0.0, "states_at_fermi_level_with_spin_orbit_per_eV_per_atom": 0.72, "dimensions_of_bonding": 3, "is_polar": true, "nearest_neighbours_Å": {"Ba–Ir": 3.04, "Ba–Pt": 3.14, "Ba–Ag": 3.38}, "neighbours": {"Ba1": "1 Ir at 3.04 Å, 1 Pt at 3.18 Å and 2 Ag at 3.39 and 3.50 Å", "Ba2": "1 Ir at 3.08 Å, 1 Pt at 3.14 Å and 2 Ag at 3.38 and 3.50 Å", "Ir": "6 Ba (3 at 3.04 and 3 at 3.08 Å) [octahedron]", "Pt": "6 Ba (3 at 3.14 and 3 at 3.18 Å) [octahedron]", "Ag1": "6 Ba (3 at 3.38 and 3 at 3.50 Å) [octahedron, angles 77 to 109°]", "Ag2": "6 Ba (3 at 3.39 and 3 at 3.50 Å) [octahedron, angles 75 to 109°]"}, "lowest_mixture_of_other_formulas": [{"formula": "BaAg", "space_group": "Pnma", "share_of_atoms": 0.4, "formation_energy_eV_per_atom": -0.267, "structure_is_from": "the Materials Project"}, {"formula": "Ba3Pt", "space_group": "R-3", "share_of_atoms": 0.343, "formation_energy_eV_per_atom": -0.579, "structure_is_from": "our own calculations"}, {"formula": "Ba8Ir7", "space_group": "P-6m2", "share_of_atoms": 0.214, "formation_energy_eV_per_atom": -0.312, "structure_is_from": "our own calculations"}, {"formula": "Ba2Pt", "space_group": "R-3m", "share_of_atoms": 0.043, "formation_energy_eV_per_atom": -0.723, "structure_is_from": "Alexandria"}], "energy_above_that_mixture_meV_per_atom": 80}, "notes_on_the_results": {"notes": ["No lower state came from starting with parallel spins."]}, "run_times": {"relaxation_and_ground_state": ["The learned potential PET-MAD, first guess at the structure, which DFT may not use (10 atoms): 9 s on 4 vCPUs (AMD EPYC).", "Our DFT code, r²SCAN single point, 2 runs (10 atoms): 28 s (98 k-points, light settings) and 55 s (3×3×3 k-mesh, spin-polarised) on 4 vCPUs (Intel Xeon).", "Our DFT code, r²SCAN single point, 2 runs (10 atoms, 98 k-points, spin-polarised, light settings): 8 to 14 s each on 16 vCPUs (AMD EPYC).", "Our DFT code, r²SCAN relaxation, 2 runs (10 atoms): 12 s (6×6×6 k-mesh, 3 steps) and 16 s (100 k-points, 6 steps) on 16 vCPUs (AMD EPYC).", "Our DFT code, r²SCAN single point with band energies (10 atoms, 5×5×5 k-mesh, bands at 90 k-points): 29 s on 16 vCPUs (Intel Xeon).", "Our DFT code, r²SCAN single point with density of states (10 atoms, 4×4×4 k-mesh, 8×8×8 k-mesh for the density of states): 11 s on 16 vCPUs (AMD EPYC).", "Our DFT code, r²SCAN+SOC single point with density of states (10 atoms, 4×4×4 k-mesh, 8×8×8 k-mesh for the density of states): 47 s on 16 vCPUs (AMD EPYC).", "Together these used 43 vCPU-minutes."]}}